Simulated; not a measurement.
{"formula": "Zr2CoRhBi2", "space_group": "Pm", "property": "effective masses", "method": {"name": "r²SCAN without spin–orbit coupling or phonons, as the bare bands' conductivity masses, averaged over each edge's carriers at 300 K", "program": "The DFT code and BoltzTraP2 26.3.1", "known_error": "We have no test on the edges of a gap that may lie between d levels, whose masses depend strongly on the functional."}, "notes": ["A carrier's mass is the harmonic mean over directions.", "The distance to the next band is the least at one k-point, among the states within 0.1 eV of the edge.", "Spin–orbit coupling on its heavy atoms can change the masses markedly.", "Coordinates of k are in the reciprocal axes of the conventional cell.", "The remaining notes are on the crystal's structure and ground state.", "r²SCAN puts the magnetic metals Cr, Fe and Co too low in energy beside many of their compounds, so one that has been made can seem unstable, most of all where that element is among its competing phases."], "caution": "The crystal's structure or ground state is in some doubt; see the notes after the results.", "values": {"electron_mass_mₑ": 1.6, "electron_masses_by_direction_mₑ": {"at 3° from the normal to the bc plane": 1.1, "along b": 1.7, "at 3° from c": 2.7}, "electron_density_of_states_mass_mₑ": 1.7, "effective_density_of_conduction_states_at_300_K_per_cm3": 5.5e+19, "conduction_bottom_at": "zone-boundary point k = (0.5, 0.5, −0.5)", "distance_to_the_next_conduction_band_eV": 0.13, "hole_mass_mₑ": 0.77, "hole_masses_by_direction_mₑ": {"along b": 0.5, "at 3° from a": 0.61, "at 3° from the normal to the ab plane": 3.6}, "hole_density_of_states_mass_mₑ": 1.2, "effective_density_of_valence_states_at_300_K_per_cm3": 3.3e+19, "valence_top_at": "Γ", "distance_to_the_next_valence_band_eV": 0.0}, "structure": {"cell": {"a": 7.722, "b": 4.451, "c": 14.776, "beta": 99.9}, "sites": [["Zr", "1a", 0, 0, 0], ["Zr", "1a", 0.2447, 0, 0.7513], ["Zr", "1a", 0.4937, 0, 0.502], ["Zr", "1a", 0.7468, 0, 0.2444], ["Zr", "1b", 0.0025, 0.5, 0.5029], ["Zr", "1b", 0.2459, 0.5, 0.2448], ["Zr", "1b", 0.4996, 0.5, 0.0021], ["Zr", "1b", 0.7549, 0.5, 0.7538], ["Co", "1a", 0.1859, 0, 0.5647], ["Co", "1a", 0.6864, 0, 0.0623], ["Co", "1a", 0.9391, 0, 0.8149], ["Co", "1b", 0.1863, 0.5, 0.0615], ["Rh", "1a", 0.4328, 0, 0.3093], ["Rh", "1b", 0.4362, 0.5, 0.8144], ["Rh", "1b", 0.6861, 0.5, 0.5653], ["Rh", "1b", 0.9358, 0.5, 0.3094], ["Bi", "1a", 0.1234, 0, 0.3794], ["Bi", "1a", 0.3713, 0, 0.1192], ["Bi", "1a", 0.6326, 0, 0.8786], ["Bi", "1a", 0.8813, 0, 0.6295], ["Bi", "1b", 0.119, 0.5, 0.8779], ["Bi", "1b", 0.3662, 0.5, 0.625], ["Bi", "1b", 0.6236, 0.5, 0.3753], ["Bi", "1b", 0.8724, 0.5, 0.119]], "relaxed_in": "r²SCAN", "starting_structure": "a calculated one from the Open Quantum Materials Database"}, "ground_state": {"method": "r²SCAN", "program": "dft", "energy_above_hull_meV_per_atom": 10, "magnetic_order": "none"}, "notes_on_the_results": {"notes": ["The remaining notes are on the crystal's structure and ground state.", "Spin–orbit coupling narrows the gap in r²SCAN little, if at all. In our tests on such compounds of Pb, Bi or Po, that gap was typically 20 to 30% narrower than HSE06's, which may itself be too wide."]}, "run_times": {"this_property": ["r²SCAN single point with band energies, 6 runs (24 atoms, 60 k-points): from 45 s (bands at 39 k-points) to 4.7 min (bands at 320 k-points) on 16 vCPUs (AMD EPYC), summing to 16 min.", "BoltzTraP2, band interpolation and Boltzmann transport (24 atoms, 13 bands, 666 irreducible k-points): 25 s on 4 vCPUs (AMD EPYC).", "Together these used 4.2 vCPU-hours."]}}